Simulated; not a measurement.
{"formula": "Sc2VO4(AsO4)", "space_group": "I-4m2", "property": "relaxed structure and formation energy", "method": {"name": "r²SCAN", "program": "dft", "known_error": "On oxides and halides in our tests, it missed measured formation enthalpies by 0.07 eV per atom and volumes by 1% on average. Its competing phases and elements may have used any of our builds. Put on one zero, their energies agreed within 0.13 meV per atom in nine of ten, but about one magnetic run in fifty ended in another state."}, "notes": ["A learned potential took the relaxation's first steps, and DFT finished it. No distortion of lower symmetry was looked for, except any that an order of spins or orbitals brings, so the crystal may be unstable against one.", "The hull is built from a list of measured and predicted phases of these elements, in the same method. Most of those were relaxed by a learned potential and then loosely by DFT, which in a few left the potential's cell as it was.", "In our tests the cohesive energies of 22 transition metals missed by 0.4 eV per atom on average, and a compound carries its elements' errors in proportion.", "A label such as Sc1 counts that element's sites, in the structure's order.", "Our list of phases has no other structure of this formula, so none was compared.", "In our tests on thirteen oxides of pentavalent V, the gap in r²SCAN was from 13% narrower than the measured one to 30% wider, and more often wider."], "structure": {"cell": {"a": 6.753, "c": 6.119}, "sites": [["Sc", "2a", 0, 0, 0], ["Sc", "2c", 0, 0.5, 0.25], ["V", "2b", 0, 0, 0.5], ["As", "2d", 0, 0.5, 0.75], ["O", "8i", 0.1915, 0, 0.6806], ["O", "8i", 0.3123, 0, 0.0687]], "relaxed_in": "r²SCAN", "before_relaxation": {"source": "a calculated one, made by putting other elements into a structure from the Materials Project or the Crystallography Open Database and relaxing it with the learned potential PET-OMat", "space_group": "I-4m2", "cell": {"a": 6.842, "c": 6.198}, "sites": [["Sc", "2a", 0, 0, 0], ["Sc", "2c", 0, 0.5, 0.25], ["V", "2b", 0, 0, 0.5], ["As", "2d", 0, 0.5, 0.75], ["O", "8i", 0.1918, 0, 0.683], ["O", "8i", 0.3124, 0, 0.0659]]}}, "values": {"formation_energy_eV_per_atom": -2.804, "energy_above_hull_meV_per_atom": 1, "cohesive_energy_eV_per_atom": 6.0, "band_gap_eV": 3.55, "gap_is_direct": true, "least_direct_gap_eV": 3.55, "density_g_per_cm3": 4.09, "volume_Å3_per_atom": 11.63, "magnetic_order": "none", "dimensions_of_bonding": 3, "is_polar": false, "nearest_neighbours_Å": {"As–O": 1.68, "V–O": 1.7, "Sc–O": 2.13}, "neighbours": {"Sc1": "8 O (4 at 2.15 and 4 at 2.34 Å)", "Sc2": "8 O (4 at 2.13 and 4 at 2.33 Å)", "V": "4 O at 1.70 Å [VO₄ tetrahedron, angles 99 to 115°]", "As": "4 O at 1.68 Å [AsO₄ tetrahedron, angles 98 to 116°]", "O1": "1 V at 1.70 Å and 2 Sc at 2.13 and 2.34 Å", "O2": "1 As at 1.68 Å and 2 Sc at 2.15 and 2.33 Å"}, "shortest_distances_of_other_pairs_Å": {"Sc–V": 3.06, "Sc–Sc": 3.71}, "lowest_mixture_of_other_formulas": [{"formula": "ScAsO4", "space_group": "I4_1/amd", "share_of_atoms": 0.5, "formation_energy_eV_per_atom": -2.471, "structure_is_from": "the Materials Project"}, {"formula": "ScVO4", "space_group": "I4_1/amd", "share_of_atoms": 0.5, "formation_energy_eV_per_atom": -3.138, "structure_is_from": "the Materials Project"}], "energy_above_that_mixture_meV_per_atom": 1}, "notes_on_the_results": {"notes": ["Through its 8 O, Sc1 shares edges with 4 Sc and 2 V, and corners with 4 As. Through its 8 O, Sc2 shares edges with 4 Sc and 2 As, and corners with 4 V. Through its 4 O, V shares edges with 2 Sc, and corners with 4 Sc. Through its 4 O, As shares edges with 2 Sc, and corners with 4 Sc.", "The formation energy is relative to hcp Sc (ferromagnetic in r²SCAN, unlike the real metal; the moments lower that metal by about 40 meV per Sc atom), bcc V, black As (not its usual form) and O₂ molecules.", "No moments survive from a start with parallel spins.", "The band gap is direct, at Γ."]}, "run_times": {"relaxation_and_ground_state": ["r²SCAN single point, 2 runs (12 atoms): 10 s (4×4×4 k-mesh, spin-polarised) and 13 s (256 k-points) on 4 vCPUs (AMD EPYC).", "r²SCAN relaxation (12 atoms, 4×4×4 k-mesh, 7 steps): 10 s on 4 vCPUs (AMD EPYC).", "r²SCAN single point with band energies, 2 runs (12 atoms, 4×4×4 k-mesh): 6 s (bands at 3 k-points) and 9 s (bands at 50 k-points) on 4 vCPUs (AMD EPYC).", "Together these used 3.2 vCPU-minutes."]}}